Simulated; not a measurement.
{"formula": "ScFe3B2", "space_group": "P6/mmm", "property": "magnetic moments under pressure", "method": {"name": "r²SCAN, from cells of slightly less and more volume with the shape and atoms relaxed, at 0 K", "program": "dft", "known_error": "In our tests of r²SCAN on three strongly magnetic metals, the net moment's fall with pressure was within 12% of the measured one in two of them, but three times too small in YFe₂, and in 29 crystals whose d ln m/d ln V was 1 or more, another meta-GGA found no magnetic order in half, and typically differed by a factor of two in the rest."}, "notes": ["The remaining notes are on the crystal's structure and ground state.", "r²SCAN puts the magnetic metals Cr, Fe and Co too low in energy beside many of their compounds, so one that has been made can seem unstable, most of all where that element is among its competing phases.", "r²SCAN can give a metal moments that are too large, or that the real one lacks, and can choose the wrong order."], "caution": "The crystal's structure or ground state is in some doubt; see the notes after the results.", "structure": {"cell": {"a": 4.84, "c": 3.163}, "sites": [["Sc", "1a", 0, 0, 0], ["Fe", "3g", 0.5, 0, 0.5], ["B", "2c", "1/3", "2/3", 0]], "relaxed_in": "r²SCAN", "starting_structure": "a calculated one, made by putting other elements into a structure from the Materials Project or the Crystallography Open Database and relaxing it with the learned potential PET-OMat"}, "values": {"log_moment_slope_with_log_volume": 1.35, "hydrostatic_bulk_modulus_GPa": 196}, "ground_state": {"method": "r²SCAN", "program": "dft", "energy_above_hull_meV_per_atom": 158, "magnetic_order": "ferromagnetic", "kind_of_order_is_decided_in_this_method": false}, "notes_on_the_results": {"notes": ["With 2% less and more volume (steps of 0.02 in ln V), and the shape and atoms relaxed, in the same magnetic order, the pressure changes by +4.06 and −3.79 GPa, which is a bulk modulus of 196 GPa. Each 1% of volume changes a by 0.32% and c by 0.36%.", "The integral of the spin density's size, which is 1.19 μB per atom, changes by −2.80% when squeezed and by +2.60% when stretched, so d ln m/d ln V is 1.35. The net moment changes by −0.085 and +0.068 μB per formula unit.", "The remaining notes are on the crystal's structure and ground state.", "The magnetic order is undecided, since the lowest states are too close to rank with confidence."]}, "run_times": {"this_property": ["r²SCAN relaxation in a fixed cell, 7 runs (6 atoms, 1,600 k-points, spin-polarised, 1 step): 5 to 12 s each on 16 vCPUs (Intel Xeon), summing to 54 s."]}}